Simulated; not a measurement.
{"formula": "MnCl2F", "space_group": "C2/m", "property": "band gap", "method": {"name": "HSE06, without phonons or spin–orbit coupling", "program": "dft", "known_error": "In our tests on 44 magnetic insulators of 3d metals, HSE06 missed the measured gap, mostly an edge of absorption, by 0.7 eV on average, and was usually too wide."}, "notes": ["Whether the gap is direct is judged in the zone of the magnetic cell, which is twice as large as the crystal's primitive cell and folds its bands.", "HSE06 can hold up moments and open a false gap in a compound that is really a metal, as many with one d electron or a mixed valence are.", "The remaining notes are on the crystal's structure and ground state.", "r²SCAN+U can choose the wrong magnetic order, or give one to a crystal that really has none.", "With a U, an order of the d orbitals can distort a crystal far more than it really does."], "caution": "The crystal's structure or ground state is in some doubt; see the notes after the results.", "structure": {"cell": {"a": 12.397, "b": 3.868, "c": 3.489, "beta": 101.09}, "sites": [["Mn", "2a", 0, 0, 0], ["Cl", "4i", 0.136, 0, 0.6451], ["F", "2b", 0, 0.5, 0]], "relaxed_in": "r²SCAN+U (U = 1.7 eV on Mn)", "starting_structure": "a calculated one from the Open Quantum Materials Database"}, "values": {"band_gap_eV": 1.31, "gap_type": "indirect", "least_direct_gap_eV": 1.89, "sizes_of_the_largest_moments_within_atomic_spheres_μB": {"Mn": 3.44}}, "ground_state": {"method": "r²SCAN+U", "program": "dft", "energy_above_hull_meV_per_atom": 18, "band_gap_eV": 0.15, "magnetic_order": "antiferromagnetic"}, "notes_on_the_results": {"notes": ["The remaining notes are on the crystal's structure and ground state.", "The crystal's relaxation began in space group I-42d with 8 atoms in the primitive cell, and didn't keep that symmetry.", "The pattern of the opposed spins is in doubt, since the order that was lowest in rougher runs seems to lack a change of structure by which the ground state gained."]}, "run_times": {"this_property": ["HSE06 single point with band energies, 2 runs (8 atoms, 48 k-points, spin-polarised): 34 s (bands at 5 k-points) and 73 s (bands at 7 k-points) on 16 vCPUs (Intel Xeon)."]}}